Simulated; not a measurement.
{"formula": "BaCoGe", "space_group": "Cmme", "property": "plasma frequency and Fermi velocity", "method": {"name": "r²SCAN+rVV10", "program": "The DFT code and BoltzTraP2 26.3.1", "known_error": "In our tests on 28 metals, its plasma frequencies missed the measured ones by 13% in the median and were mostly too high, most of all in the magnets Fe and FeSn, at 1.7 and 2.6 times the measured."}, "notes": ["BoltzTraP2 interpolated the bands from 2312 irreducible k-points. The sums over the Fermi surface are at 300 K, without spin–orbit coupling. The plasma frequency is Drude's, unscreened. All electrons are taken to have one mean free path λ, which isn't calculated. Correlations that make electrons heavier are left out.", "These are the figures of the magnetic order that is given, and can change much with that order.", "The remaining notes are on the crystal's structure and ground state.", "r²SCAN puts the magnetic metals Cr, Fe and Co too low in energy beside many of their compounds, so one that has been made can seem unstable, most of all where that element is among its competing phases.", "r²SCAN+rVV10 can give a metal moments that are too large, or that the real one lacks, and can choose the wrong order."], "structure": {"cell": {"a": 5.756, "b": 5.877, "c": 9.847}, "sites": [["Ba", "4g", 0, 0.25, 0.2863], ["Co", "4a", 0.25, 0, 0], ["Ge", "4g", 0, 0.25, 0.8804]], "relaxed_in": "r²SCAN+rVV10", "starting_structure": "a calculated one from the Alexandria database"}, "values": {"plasma_frequency_eV": 2.2, "rms_fermi_velocity_1e5_m_per_s": 3.25, "resistivity_times_mean_free_path_1e-16_ohm_m2": 35.2, "lowest_plasma_frequency_eV": 1.21, "highest_plasma_frequency_eV": 2.99, "resistivity_times_mean_free_path_along_best_axis_1e-16_ohm_m2": 20.7, "resistivity_times_mean_free_path_along_worst_axis_1e-16_ohm_m2": 88.6}, "ground_state": {"method": "r²SCAN+rVV10", "program": "dft", "energy_above_hull_meV_per_atom": 138, "magnetic_order": "antiferromagnetic"}, "notes_on_the_results": {"notes": ["The plasma frequency is 2.99 eV along a, 2.02 along b and 1.21 along c, with a root mean square of 2.20. On their own k-mesh, these sums have 0.49 states per eV and atom at the Fermi level.", "The resistivity times λ is 20.7 × 10⁻¹⁶ Ω m² along a, 39.1 along b and 88.6 along c, with a harmonic mean of 35.2.", "The remaining notes are on the crystal's structure and ground state.", "The crystal's relaxation began in space group Cmcm with 6 atoms in the primitive cell, and didn't keep that symmetry."]}, "run_times": {"this_property": ["r²SCAN+rVV10 single point with band energies, 11 runs (12 atoms, 280 k-points, spin-polarised): from 58 s (bands at 110 k-points) to 91 s (bands at 578 k-points) on 16 vCPUs (AMD EPYC), summing to 14 min.", "BoltzTraP2, band interpolation and Boltzmann transport, 4 runs (12 atoms): from 3 s (10 bands, 110 irreducible k-points) to 26 s (12 bands, 2,312 irreducible k-points) on 4 vCPUs (AMD EPYC), summing to 38 s.", "Together these used 3.9 vCPU-hours."]}}